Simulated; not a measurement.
{"formula": "TaPtSi", "space_group": "Pnma", "property": "plasma frequency and Fermi velocity", "method": {"name": "r²SCAN", "program": "The DFT code and BoltzTraP2 26.3.1", "known_error": "In our tests on 28 metals, its plasma frequencies missed the measured ones by 13% in the median and were mostly too high, most of all in the magnets Fe and FeSn, at 1.7 and 2.6 times the measured."}, "notes": ["BoltzTraP2 interpolated the bands from 3510 irreducible k-points. The sums over the Fermi surface are at 300 K, without spin–orbit coupling. The plasma frequency is Drude's, unscreened. All electrons are taken to have one mean free path λ, which isn't calculated. Correlations that make electrons heavier are left out."], "values": {"plasma_frequency_eV": 2.98, "rms_fermi_velocity_1e5_m_per_s": 3.21, "resistivity_times_mean_free_path_1e-16_ohm_m2": 19.3, "lowest_plasma_frequency_eV": 2.86, "highest_plasma_frequency_eV": 3.15, "resistivity_times_mean_free_path_along_best_axis_1e-16_ohm_m2": 17.6, "resistivity_times_mean_free_path_along_worst_axis_1e-16_ohm_m2": 20.3}, "structure": {"cell": {"a": 6.437, "b": 3.803, "c": 7.393}, "sites": [["Ta", "4c", 0.0256, 0.25, 0.1619], ["Pt", "4c", 0.1526, 0.25, 0.5687], ["Si", "4c", 0.2707, 0.25, 0.874]], "relaxed_in": "r²SCAN", "starting_structure": "a calculated one from the Materials Project"}, "ground_state": {"method": "r²SCAN", "program": "dft", "energy_above_hull_meV_per_atom": 0, "magnetic_order": "none"}, "notes_on_the_results": {"notes": ["The plasma frequency is 3.15 eV along c, 2.91 along a and 2.86 along b, with a root mean square of 2.98. On their own k-mesh, these sums have 0.50 states per eV and atom at the Fermi level.", "The resistivity times λ is 17.6 × 10⁻¹⁶ Ω m² along c, 20.1 along a and 20.3 along b, with a harmonic mean of 19.3."]}, "run_times": {"this_property": ["r²SCAN single point with band energies, 10 runs (12 atoms, 240 k-points): from 10 s (bands at 84 k-points) to 41 s (bands at 1,755 k-points) on 16 vCPUs (AMD EPYC), summing to 3.6 min.", "BoltzTraP2, band interpolation and Boltzmann transport, 4 runs (12 atoms, 4 bands): from 2 s (84 irreducible k-points) to 15 s (1,316 irreducible k-points) on 4 vCPUs, summing to 23 s.", "BoltzTraP2, band interpolation and Boltzmann transport (12 atoms, 4 bands, 3,510 irreducible k-points): 44 s on 32 vCPUs (AMD EPYC).", "Together these used 83 vCPU-minutes."]}}